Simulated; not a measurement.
{"formula": "WMoO6", "space_group": "R3m", "property": "elastic stiffness", "method": {"name": "r²SCAN, from the stresses under small strains with the atoms relaxed, at 0 K", "program": "dft", "known_error": "In our tests of r²SCAN on semiconductors and insulators without moments, the bulk modulus was typically 6% from the measured one (167 crystals), and the shear modulus 4%, mostly too high (57)."}, "notes": ["The values leave out spin–orbit coupling.", "The remaining notes are on the crystal's structure and ground state.", "The gap in r²SCAN is typically 20 to 30% too narrow, by our tests."], "caution": "Some of these results are doubtful; see the notes after them.", "values": {"bulk_modulus_GPa": null, "shear_modulus_GPa": null, "young_modulus_GPa": null, "poisson_ratio": null, "elastically_stable": null, "elastic_constants_GPa": null, "density_g_per_cm3": 5.54}, "structure": {"cell": {"a": 5.403, "c": 13.37}, "sites": [["W", "3a", 0, 0, 0], ["Mo", "3a", 0, 0, 0.4995], ["O", "9b", 0.1656, 0.8344, 0.6045], ["O", "9b", 0.1663, 0.8337, 0.1048]], "relaxed_in": "r²SCAN", "starting_structure": "a calculated one from the Alexandria database"}, "ground_state": {"method": "r²SCAN", "program": "dft", "energy_above_hull_meV_per_atom": 23, "magnetic_order": "none"}, "notes_on_the_results": {"notes": ["A strain of about 1% moves atoms by up to 0.27 Å, too far for the stresses to be taken as linear in it, so there are no reliable elastic constants. The crystal is very soft along that motion, or unstable. Atoms of the site O1, counting that element's sites in the structure's order, move furthest, one of them roughly along [02−1], under the strain ε₃ = −1%, ε₄ = +1.5% (x along a and y in the plane of a and b).", "A linear fit to the stresses all the same gives, in GPa, C₁₁ = 154, C₁₂ = 32.4, C₁₃ = 2.5, C₃₃ = 85.1, C₄₄ = 18.3, C₁₄ = 10.2 (atoms relaxed under strains of about 1%, x along a and y in the plane of a and b). Hill's mean of those gives a bulk modulus of 48.9 GPa and a shear modulus of 35.8 GPa. These numbers may be far off, and don't count as results.", "The remaining notes are on the crystal's structure and ground state.", "Another structure of this formula, one from our own calculations in space group Pmn2_1, lies 19 meV per atom below the crystal."]}, "run_times": {"this_property": ["r²SCAN relaxation in a fixed cell for the elastic constants, 4 runs (8 atoms, 196 k-points): from 17 s to 20 s (both of those: 9 steps) on 16 vCPUs (AMD EPYC), summing to 73 s."]}}